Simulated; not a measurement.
{"formula": "NaLiBa2Cl6", "space_group": "P2_1/c", "property": "electric field gradients and quadrupole couplings", "method": {"name": "r²SCAN+rVV10", "program": "dft", "known_error": "In our tests on 74 crystals, 83 quadrupole couplings of various elements lay typically 10% from the measured ones, and within 25% four times in five, though small ones can be far off."}, "notes": ["The gradients are for atoms at rest. Vzz is the tensor's principal value of largest size. A coupling is the size of eQVzz/h, for the isotope's tabulated quadrupole moment Q (Stone, IAEA, INDC(NDS)-0833, 2021). A site's number counts its element's sites in the structure's order.", "The remaining notes are on the crystal's structure and ground state.", "The gap of a halide in r²SCAN+rVV10 is typically 25 to 35% too narrow, by our tests."], "caution": "Some of these results are doubtful; see the notes after them.", "values": {"sites": {"Na": {"Vzz_1e21_V_per_m2": 0.52, "asymmetry": 0.65, "isotope": "23Na", "quadrupole_coupling_size_MHz": 1.31, "highest_NQR_line_MHz": 0.7}, "Li": {"Vzz_1e21_V_per_m2": -0.069, "asymmetry": 0.81, "isotope": "7Li", "quadrupole_coupling_size_MHz": 0.067, "highest_NQR_line_MHz": 0.037}, "Ba": {"Vzz_1e21_V_per_m2": -4.05, "asymmetry": 0.63, "isotope": "137Ba", "quadrupole_coupling_size_MHz": 23.1, "highest_NQR_line_MHz": 12.3}, "Cl1": {"Vzz_1e21_V_per_m2": 1.44, "asymmetry": 0.95, "Vzz_axis": "at 62° to its shortest bond (to Li)", "isotope": "35Cl", "quadrupole_coupling_size_MHz": 2.85, "highest_NQR_line_MHz": 1.62}, "Cl2": {"Vzz_1e21_V_per_m2": -2.17, "asymmetry": 0.2, "Vzz_axis": "at 42° to its shortest bond (to Li)", "isotope": "35Cl", "quadrupole_coupling_size_MHz": 4.29, "highest_NQR_line_MHz": 2.16}, "Cl3": {"Vzz_1e21_V_per_m2": -2.64, "asymmetry": 0.11, "Vzz_axis": "at 72° to its shortest bond (to Li)", "isotope": "35Cl", "quadrupole_coupling_size_MHz": 5.22, "highest_NQR_line_MHz": 2.61}}}, "structure": {"cell": {"a": 6.729, "b": 7.693, "c": 11.922, "beta": 124.36}, "sites": [["Na", "2a", 0, 0, 0], ["Li", "2d", 0.5, 0, 0.5], ["Ba", "4e", 0.2839, 0.0982, 0.75], ["Cl", "4e", 0.1665, 0.0187, 0.2607], ["Cl", "4e", 0.2304, 0.6818, 0.0481], ["Cl", "4e", 0.3805, 0.1926, 0.0507]], "relaxed_in": "r²SCAN+rVV10", "starting_structure": "a calculated one from the Alexandria database"}, "ground_state": {"method": "r²SCAN+rVV10", "program": "dft", "energy_above_hull_meV_per_atom": 20, "magnetic_order": "none"}, "notes_on_the_results": {"notes": ["By Löwdin's projections, Cl1's p orbital along the axis of Vzz holds 1.84 electrons, and the two across it 1.88 each on average; Cl2's p orbital along the axis of Vzz holds 1.88 electrons, and the two across it 1.85 each on average; Cl3's p orbital along the axis of Vzz holds 1.89 electrons, and the two across it 1.85 each on average. These counts move charge from anions to cations, so they compare only between sites with like neighbours, and to about 0.03 electron. In our tests an imbalance of under 0.2 electron followed the gradient poorly.", "Where the asymmetry is near 1, Vzz's sign and axis say little."]}, "run_times": {"this_property": ["r²SCAN+rVV10 single point with electric field gradients (20 atoms, 72 k-points): 7 s on 16 vCPUs (AMD EPYC).", "r²SCAN+rVV10 single point (20 atoms, 72 k-points): 21 s on 16 vCPUs (Intel Xeon).", "Together these used 7.5 vCPU-minutes."]}}